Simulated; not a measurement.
{"formula": "LiV3O6(TeO3)2", "space_group": "P-1", "property": "band gap", "method": {"name": "HSE06, without phonons or spin–orbit coupling, but for the values that name the coupling", "program": "dft", "known_error": "In our tests on 25 oxides of early transition metals to which it gave 2 to 4 eV, HSE06 missed the measured gap, mostly an edge of absorption, by 0.4 eV on average, and was usually too wide."}, "notes": ["The change that spin–orbit coupling makes to the gap is from HSE06 made self-consistent with it.", "Coordinates of k are in the reciprocal axes of the conventional cell."], "structure": {"cell": {"a": 6.208, "b": 7.189, "c": 10.637, "alpha": 92.16, "beta": 93.18, "gamma": 104.29}, "sites": [["Li", "2i", 0.2101, 0.2495, 0.3926], ["V", "2i", 0.3385, 0.7874, 0.7483], ["V", "2i", 0.3806, 0.8052, 0.083], ["V", "2i", 0.3856, 0.7725, 0.4204], ["Te", "2i", 0.1338, 0.1781, 0.7105], ["Te", "2i", 0.1692, 0.2192, 0.0935], ["O", "2i", 0.0909, 0.9045, 0.7098], ["O", "2i", 0.1468, 0.8733, 0.3845], ["O", "2i", 0.1525, 0.9487, 0.0946], ["O", "2i", 0.1807, 0.5761, 0.7449], ["O", "2i", 0.2061, 0.6004, 0.0776], ["O", "2i", 0.2749, 0.5477, 0.4088], ["O", "2i", 0.2948, 0.2211, 0.5654], ["O", "2i", 0.3621, 0.2683, 0.9611], ["O", "2i", 0.3767, 0.8799, 0.9068], ["O", "2i", 0.3754, 0.2745, 0.235], ["O", "2i", 0.4182, 0.8417, 0.5816], ["O", "2i", 0.4796, 0.844, 0.2456]], "relaxed_in": "r²SCAN", "starting_structure": "a measured one from the Crystallography Open Database"}, "values": {"band_gap_eV": 3.11, "gap_type": "direct", "valence_top_at": "zone-boundary point k = (0.5, −0.5, 0)", "conduction_bottom_at": "zone-boundary point k = (0.5, −0.5, 0)", "least_direct_gap_eV": 3.11, "band_gap_with_spin_orbit_eV": 3.11, "least_direct_gap_with_spin_orbit_eV": 3.11}, "ground_state": {"method": "r²SCAN", "program": "dft", "energy_above_hull_meV_per_atom": 0, "band_gap_eV": 2.15, "band_gap_with_spin_orbit_eV": 2.15, "magnetic_order": "none"}, "run_times": {"this_property": ["HSE06 single point with band energies (36 atoms, 24 k-points, bands at 4 k-points): 37 s on 32 vCPUs (AMD EPYC).", "HSE06 single point with band energies (36 atoms, 12 k-points, bands at 1 k-point): 25 s on 16 vCPUs (AMD EPYC).", "HSE06+SOC single point with band energies (36 atoms, 12 k-points, bands at 1 k-point): 1.8 min on 32 vCPUs (AMD EPYC).", "Together these used 84 vCPU-minutes."]}}